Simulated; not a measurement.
{"formula": "WMoTe2Se2", "space_group": "P-6m2", "property": "point defect", "of": {"defect": "Nb on Mo's site"}, "method": {"name": "r²SCAN+rVV10 supercell at one k-point, searched from several starting structures in PBEsol, corrected for its size, and set against HSE06's band edges", "program": "VASP 6.6.1, with our DFT code for the band edges and the permittivity, and pydefect 0.10.1 for the correction", "known_error": "Twenty-four acceptors' levels were 0.26 eV from measured ones on average, and mostly too deep; formation energies were 0.5 eV off for Schottky and Frenkel pairs, nearly all in halides, and a like calculation of neutral oxygen vacancies was 0.8 eV off."}, "notes": ["Charges from +1 to −1 were calculated, in a supercell of 54 atoms whose images lie 10.2 Å apart. There, at one mean-value k-point, away from Γ, VASP relaxed ten defect structures with PBEsol, and then, with r²SCAN+rVV10, the best at each charge that the defect held. A relaxation stops, often at its first step in the second functional, once it is predicted to gain under 4 meV more in the first or 8 meV in the second, and that gain is counted. One that runs out of steps may have up to 50 meV left. The size correction (after Kumagai and Oba) uses a static permittivity of 7.5 to 18.2 by axis.", "Where Nb has a partly filled d or f shell, its levels are less sure, since r²SCAN misplaces such a shell.", "Each charge's spin was chosen at a k-point that splits degenerate levels, and in PBEsol unless another came close there, so a higher one may be the true one. Only the nearest neighbours are listed, so longer bonds may be left out.", "The remaining notes are on the crystal's structure and ground state.", "Without spin–orbit coupling, a narrow gap in r²SCAN+rVV10 of a compound of Sb, Te, Hg or Tl can be too wide as well as too narrow.", "With spin–orbit coupling a gap in r²SCAN+rVV10 is usually too narrow, so it needn't be nearer the real one than the gap without."], "caution": "Some of these results are doubtful; see the notes after them.", "values": {"host_band_gap_eV": 1.06, "stable_charges": [0, -1], "transition_levels": [{"charges": "0/-1", "above_valence_band_eV": 0.25, "below_conduction_band_eV": 0.81}], "formation_energy_with_fermi_level_at_valence_band_top_eV": {"0": 0.62, "-1": 0.87}, "formation_energy_with_fermi_level_in_mid_gap_eV": 0.35, "growth_for_these_energies": {"favours_the_defect": "most", "chemical_potentials_from_elements_at_0_K_eV": {"Nb": -1.36, "Mo": -0.64}, "in_equilibrium_with": ["the phases into which the crystal would decompose, in its place", "solid MoTe₂ from the Materials Project", "solid NbTe₂ from the Materials Project"]}, "unpaired_electrons": {"0": 1, "-1": 0}}, "structure": {"cell": {"a": 3.412, "c": 13.708}, "sites": [["W", "1a", 0, 0, 0], ["Mo", "1d", "1/3", "2/3", 0.5], ["Te", "2g", 0, 0, 0.3655], ["Se", "2h", "1/3", "2/3", 0.1187]], "relaxed_in": "r²SCAN+rVV10", "starting_structure": "a calculated one from the Alexandria database"}, "ground_state": {"method": "r²SCAN+rVV10", "program": "our DFT code", "energy_above_hull_meV_per_atom": 35, "magnetic_order": "none"}, "notes_on_the_results": {"notes": ["Aligned by the mean electrostatic potential, HSE06's valence-band top lies 0.18 eV below r²SCAN+rVV10's, and its conduction-band bottom 0.11 eV above r²SCAN+rVV10's, whose gap is 0.76 eV with the supercell's settings. These values leave out spin–orbit coupling, which narrows the ground state's gap by 0.13 eV. Unless it is said below, a deep level stays put while those edges move, so its depth changes by that edge's shift.", "At a charge of 0 the hole has a wide orbital made of the band's own states, so that hole's energy is counted from the valence-band top, and moves with it from r²SCAN to HSE06.", "At a charge of 0, with one unpaired electron and 39% of the atoms' spin on one Nb and two Mo, it has 6 Te at 2.72 to 2.76 Å, where Mo had 6 Te at 2.70 Å. At a charge of −1, it has 6 Te at 2.73 to 2.76 Å, where Mo had 6 Te at 2.70 Å.", "These energies put the crystal 35 meV per atom above its competing phases of other formulas, so it is taken as level with them, which narrows the chemical potentials' range or fixes them.", "The following capture's numbers are only for information, and aren't settled, since a carrier has a wide orbital, which so small a cell confines. At a charge of 0 the defect can capture an electron from the conduction-band bottom, which frees 0.80 eV. The atoms then move, by 1.8 amu^½ Å in mass-weighted distance, and give 0.10 eV to phonons, so the emission peaks at 0.71 eV. By the forces that set off that motion, the phonons' mean energy is 21 meV, and so the Huang–Rhys factor is 4.8. That makes the band 0.11 eV wide at half its height in the cold, and 0.17 eV at 300 K. The two states' parabolas cross 1.2 eV up, which is the classical barrier to capture without light. Any error in HSE06's gap passes into these energies.", "With the Fermi level at the valence-band top, the formation energy is 0.72 eV at a charge of +1. By these runs that charge is never stable, and in a larger cell the defect may not keep it.", "With the Fermi level less than 0.18 eV below the conduction-band bottom its energy is below zero, so it would form until it had pushed the Fermi level back."]}, "run_times": {"this_property": ["Our DFT code, r²SCAN single point, 2 runs (6 atoms): 8 s (98 k-points) and 11 s (363 k-points) on 4 vCPUs (AMD EPYC).", "Our DFT code, r²SCAN single point with band energies, 2 runs (6 atoms, 243 k-points): 10 s (bands at 18 k-points) and 21 s (bands at 98 k-points) on 4 vCPUs (AMD EPYC).", "Our DFT code, HSE06 single point with band energies (6 atoms, 128 k-points, bands at 3 k-points): 1.7 min on 16 vCPUs (Intel Xeon).", "Our DFT code, HSE06 single point (6 atoms, 128 k-points): 29 s on 16 vCPUs (AMD EPYC).", "Our DFT code, r²SCAN single point with band energies (6 atoms, 243 k-points, bands at 4 k-points): 10 s on 4 vCPUs (Intel Xeon).", "Our DFT code, r²SCAN DFPT Γ-point phonons, permittivity and Born charges with their ground state (6 atoms, 363 k-points, further k-points of its own for the field's response): 38 s on 16 vCPUs (AMD EPYC).", "pydefect, finite-size charge corrections, 12 runs: 2 s each on 4 vCPUs (AMD EPYC), summing to 24 s.", "Its runs, timed or not, include those on the perfect crystal, and any on an element, but not those behind its hull of competing phases."]}}